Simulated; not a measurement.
{"film": "amorphous Sn–Zn oxide (Sn:Zn = 1:2)", "defect": "one added H", "series": "Added H atoms in amorphous Sn–Zn oxide (Sn:Zn = 1:2), from site to site", "method": "Plane-wave PAW DFT in our DFT code, at the one k-point (¼, ¼, ¼) and at the film's own fixed lattice. r²SCAN found the structures, with the middle of a smooth cutoff at 330 eV in the searches and then at 540 eV. HSE06, DD-PBE0 and HISS are single points at those structures, at 510 eV. DD-PBE0 has 1/ε∞ = 0.269 of exact exchange, by the film's calculated ε∞, and HISS is a double range-separated hybrid. An even number of electrons was relaxed without spin, and then tested for a lower magnetic state in r²SCAN, but in the hybrids only at saddles with a narrow gap. \"HSE06, relaxed\" is no single point, but has each structure converged again in HSE06. At each charge DFT relaxed starting structures about the site, and for a full shell that stayed there a learned potential proposed more. The lowest form at the site was taken, which needn't be the lowest in the cell. Where hops were searched, it then settled, step by step, into any lower minimum that it reaches with its electrons kept, either over less than 0.2 eV or, if that minimum is no hop away, by a way no higher than its lowest hop. Values are for the settled form unless they say otherwise. H was searched throughout one sphere, of radius 3.5 Å about an O, so its forms lie at different places. At +1 it's a hydroxyl. At −1 it was searched as H⁻ on metal, and separately as a hydroxyl beside two electrons that metals trap within 4.2 Å of the H, and a level takes the lower of those in each method unless it says otherwise. That second search mostly began by drawing two metals together as the O between them made way, or by making room for a lone pair on any Sn, Sb or Ge. It had no learned potential, hops or settling, so how fast its form arises is unknown, and charge 0 wasn't started from it. A formation energy has the Fermi level at the conduction edge, counts O from ½O₂ and H from ½H₂ at rest, and has Kumagai and Oba's correction for a charge's images. A level (q/q′) is the Fermi level at which those charges tie. Levels are counted from the same method's conduction edge in the perfect cell, with its atoms at rest, so a negative one is in the gap and a positive one in the band. That edge is at Γ, from a 2×2×2 mesh. Electrons that spread over more than a quarter of the atoms are the band's, and give no value. Atoms' shares and charges, lengths and harmonic wavenumbers are r²SCAN's. A free energy adds the ideal gas and three modes for each atom that comes or goes, and no other change in the film's vibrations or edges. To see whether the glass itself had relaxed, each full shell's form was undone, with any missing O put back in the best of up to 25 holes. A form one hop away wasn't, and may include such a gain. It's the end of one of the lowest few hops, and others may end lower. A metal counts as bonded to O and to H within 2.6 and 2.35 Å for Sn and 2.5 and 2.25 Å for Zn. A bond to O is broken or made if it passes that by 0.15 Å on both sides. Coordinates are in Å from the O, the vacant site, the H or the middle of two H.", "film's_making": "The film is modelled by 6 cubic and periodic cells of 154 atoms, with no surface and no hydrogen of their own. They're fully oxidised (Sn at +4, Zn at +2), so no cation dopes them, and they have no carriers. A learned potential cooled each from a melt, at 30 K/ps from 1,900 to 700 K, at no pressure. Its cations began mixed at random, and cells so small can't show whether they would separate. 1 more of this film's cells was dropped for beginning to crystallise. r²SCAN relaxed the cells to zero pressure, though a cube keeps a shear stress, mostly of 1 to 2 GPa, and aged them: it put a vacancy (neutral, and +2) or a proton at each O, or a hydride beside each metal atom, relaxed, undid that and relaxed again, and kept forms that were over 0.04 eV lower with no O–O or metal–metal bond. A wider search can still find lower ones. A sputtered or ALD film isn't made so, and its structure may differ.", "known_errors": "A random sample of defects was repeated, across some tens of amorphous oxides of In or Sn with various other cations. At the same structures, 34 r²SCAN levels differed in VASP by 0.03 eV, and 70 formation energies by 0.05 (root mean squares; 2 and 4% of the gap). From each method's conduction edge, 136 levels lay on average 0.53 eV higher in r²SCAN than in the RPA with G₀W₀'s edge, and 0.38 higher in HSE06 (20 and 14% of G₀W₀'s gap). DD-PBE0's and HISS's differed from the RPA's by 2 and 4% of it (root mean squares), though their gaps are 19 and 23% wider. None of those was a one-electron level, or that of a hydroxyl's own search. At 16 sites in ten oxides with other cations than In, Ga and Zn, about 50% more starts were added to r²SCAN's search for a hydroxyl at −1. Fourteen kept their energy within 0.05 eV. One came out 0.09 eV higher, and one 0.74 lower, which lowers its level by about a third of r²SCAN's gap. The following tests are of the same methods in amorphous In–Ga–Zn oxides. At 34 sites r²SCAN's search was repeated with twice the effort and another seed. Of their 60 forms, 49 kept their energy within 0.05 eV. Seven came out lower, by up to 0.4 eV (about 30% of r²SCAN's gap), and four higher, by up to 0.75. Forms in five compositions were relaxed again in cells eight times as large, in r²SCAN at the lower cutoff and with no new search. Some bare vacancies then gave their electrons to the band, and fell by 0.4 to 1.5 eV (30% of r²SCAN's gap or more), so the small cell can hold forms that a film wouldn't. They were all three neutral ones whose filled level lay within 0.3 eV of the conduction edge, three of 13 from there to 0.7, and seven of nine at +1 within 0.6, but none of 13 deeper forms. With electrons kept at the defect, 39 levels moved by 0.05 eV (root mean square; 4% of that gap), and 81 formation energies by 0.06, but 20 others, in which more than five atoms move over 0.5 Å, by 0.18 (15%). Those tests were made before the hydroxyl was searched at −1. With about twice the starts its energy stayed within 0.05 eV at 17 of 24 sites, fell at six, by up to 0.3 eV (about 25% of r²SCAN's gap), and rose at one, by 0.4. A site then also starts from the whole cell's other minima, which lowered about one in eight, by a median of 0.3 eV and up to 1.2. Others may be missed by as much. In cells eight times as large, 20 forms with two electrons trapped beside one H were relaxed again too. Five of the nine whose filled level lay over r²SCAN's conduction edge or within 0.3 eV of it gave them to the band, but none of 11 deeper ones. With their electrons kept, their levels moved by 0.05 eV (root mean square; 3% of r²SCAN's gap). With the hydroxyl, 13 r²SCAN levels differed in VASP by 0.02 eV (2% of the gap), and 11 lay on average 0.57 eV over the RPA's, HSE06's 0.36 over, DD-PBE0's 0.04 under and HISS's 0.06 over (19, 12, 1 and 2% of G₀W₀'s gap). The correction for images puts its whole charge at the H, which by a model of two point charges lowers its level by about 0.02 eV.", "lab_check": "Nothing that this method gives for defects in this film has been checked against measurements. Against six measured amorphous oxides with Sn or Mg, HSE06's gaps were on average 31% too narrow, and HISS's and DD-PBE0's 12 and 15% off (root mean squares). What follows is of the same method in oxides of In, Ga and Zn alone. We found no measured thermodynamic level or formation energy of this defect in an amorphous film, so those and their trends with composition are unchecked. r²SCAN and HSE06 make H a shallow donor in crystalline ZnO, In₂O₃ and β-Ga₂O₃, as H or muonium is observed to be, while DD-PBE0 and HISS put its (+1/−1) level 0.3 eV under β-Ga₂O₃'s conduction edge. In dense amorphous InGaZnO₄ each method makes the lowest H⁺ stabler than the lowest H⁻ up to the conduction edge, in all eight cells, and in HSE06 no neutral atom was stable at any of 58 sites, as measured carriers and muons imply. A hydroxyl beside two trapped electrons, which was searched after that check, is stabler than the cell's lowest H⁺ at the edge in one of them in DD-PBE0 and HISS, and in none in r²SCAN or HSE06. With no bar set, H⁻'s filled level there (at the 50 or so sites where it stood out from the valence band) was on average 27% shallower in HSE06 than a measured state that grows with H but may be OH's, and 3 to 6% deeper in HISS and DD-PBE0. Five of hydrogen's harmonic wavenumbers in crystalline ZnO and In₂O₃ were 5.3% from measured ones in r²SCAN (root mean square, with the stretches' anharmonicity taken out), which just misses our bar of 5%. HSE06's gap of amorphous InGaZnO₄ is 21% under measured ones, and DD-PBE0's and HISS's are 8 to 9% over.", "cell": {"atoms": "Sn22 Zn44 O88", "side_Å": 12.42, "film's_density_g/cm³": 5.98}, "site": "cell 6, site 82, an O that was chosen at random, apart from its cell's others", "cell's_gap_eV": {"r²SCAN": 1.21, "HSE06": 2.34, "DD-PBE0": 3.22, "HISS": 3.26, "HSE06, relaxed": 2.4}, "calculated_static_permittivity_in_the_correction": 14.5, "charges": [{"charge": "+1", "starting_structures": "56, of which 12 went to another place or bonding", "hydrogen_is": "a hydroxyl", "hydrogen": [{"nearest_O_Å": 0.97, "next_O_Å": 2.23, "between_those_O_Å": 2.65, "nearest_O's_metals": "Zn at 2.00 Å (4 O), Sn at 2.07 Å (6 O), Zn at 2.25 Å (5 O)", "Bader_charge_e": 0.6}], "from_the_chosen_site_Å": 3.42, "film's_change": {"furthest_move": "Zn by 0.81 Å", "move_over_0.5_Å": "1 Zn", "bonds_broken": "2 Zn–O", "bonds_made": "1 Zn–O"}, "atoms_within_3.5_Å_xyz": "H 0.00 0.00 0.00; O 0.30 -0.91 0.13; O 1.70 1.27 0.68; Zn -0.31 -2.03 -1.40; Sn 2.31 -0.72 0.59; O -1.69 -0.78 -1.86; Zn -0.48 -1.50 2.16; O 0.77 1.13 -2.48; O -1.37 2.34 -0.89; Sn -1.47 1.15 -2.50; O -2.09 -2.07 1.06; Zn -2.94 -0.34 1.08; O -1.72 -0.08 2.72; Sn 2.33 1.93 -1.20; O 1.59 -1.81 2.25; O 3.22 0.03 -1.15; O 0.96 -1.57 -2.91", "H's_wavenumbers_cm⁻¹": [3676, 884, 759], "formation_energy_eV": {"r²SCAN": -0.87, "HSE06": -0.63, "DD-PBE0": -0.25, "HISS": -0.24, "HSE06, relaxed": -0.57}, "of_which_the_images'_correction_in_r²SCAN_eV": 0.09, "a_lower_form_one_hop_away": {"hop": "the proton moves to another O", "barrier_in_r²SCAN_eV": 0.46, "formation_energy_eV": {"r²SCAN": -0.94, "HSE06": -0.74, "DD-PBE0": -0.35, "HISS": -0.31, "HSE06, relaxed": -0.69}}, "to_add_for_a_free_energy_eV": {"for its H, against 0.05 bar of H₂": {"100 °C": 0.45}}}, {"charge": "0", "searched_without": "any start from the hydroxyl beside trapped electrons, which with one electron may be a form too, and the lowest", "starting_structures": "2, of which 1 gave electrons to the conduction band", "hydrogen_is": "H on metal", "hydrogen": [{"nearest_O_Å": 2.261, "its_metals": "Zn at 1.75 Å (4 O), Zn at 1.82 Å (5 O)", "Bader_charge_e": -0.16}], "from_the_chosen_site_Å": 2.37, "film's_change": {"furthest_move": "Zn by 0.80 Å", "move_over_0.5_Å": "1 Zn", "bonds_broken": "1 Zn–O", "bonds_made": "1 Zn–O"}, "formation_energy_eV": {"r²SCAN": 1.96, "HSE06": 2.32, "DD-PBE0": 2.35, "HISS": 2.47}}, {"charge": "−1", "searched_as": "H⁻ on metal", "starting_structures": "45, of which 9 went to another place or bonding and 8 gave electrons to the conduction band", "hydrogen_is": "H on metal", "hydrogen": [{"nearest_O_Å": 2.396, "its_metals": "Zn at 1.65 Å (4 O), Zn at 1.89 Å (4 O), Zn at 2.23 Å (3 O)", "Bader_charge_e": -0.45}], "from_the_chosen_site_Å": 2.36, "film's_change": {"furthest_move": "Zn by 0.83 Å", "move_over_0.5_Å": "1 Zn", "bonds_broken": "2 Zn–O", "bonds_made": "1 Zn–O"}, "atoms_within_3.5_Å_xyz": "H 0.00 0.00 0.00; Zn 1.16 -0.89 0.78; Zn -1.16 -1.44 -0.41; Zn -0.14 0.69 -2.11; O -0.05 -1.21 -2.07; O 1.68 1.38 -1.45; O 1.58 0.98 1.84; O -2.58 0.73 -0.28; O -1.76 -1.24 1.61; O 0.20 -2.76 0.37; Sn 1.57 2.36 0.35; O -0.44 2.90 0.15; O 0.81 -1.40 2.73; O -1.18 1.52 2.59; O 3.14 -0.68 0.59; Zn 0.25 0.40 3.24; Sn -2.74 0.50 1.72; Zn -2.20 2.54 -0.79", "H's_wavenumbers_cm⁻¹": [1385, 1015, 800], "highest_filled_Kohn–Sham_level_with_over_8%_on_H,_where_near_or_over_the_valence_edge_eV": {"r²SCAN": -0.85, "HSE06": -1.79, "DD-PBE0": -2.65, "HISS": -2.58, "HSE06, relaxed": -1.92}, "formation_energy_eV": {"r²SCAN": 1.19, "HSE06": 1.0, "DD-PBE0": 0.61, "HISS": 0.55, "HSE06, relaxed": 0.94}, "of_which_the_images'_correction_in_r²SCAN_eV": 0.12, "to_add_for_a_free_energy_eV": {"for its H, against 0.05 bar of H₂": {"100 °C": 0.32}}}, {"charge": "−1", "searched_as": "a hydroxyl beside two trapped electrons", "starting_structures": "136, of which 28 went to another place or bonding, 52 gave electrons to the conduction band and 4 trapped their charge elsewhere in the film. The structure given was relaxed from a minimum of another search in this cell", "hydrogen_is": "a hydroxyl", "hydrogen": [{"nearest_O_Å": 0.991, "next_O_Å": 1.82, "between_those_O_Å": 2.8, "nearest_O's_metals": "Sn at 2.17 Å (6 O), Sn at 2.26 Å (6 O)", "Bader_charge_e": 0.6}], "trapped_electrons": {"of_the_highest_filled_level": "Sn with 4 O has 14% (and gains 0.68 e), Sn with 5 O has 10% (and gains 0.49 e)", "closest_of_those_metals": "Sn–Sn at 2.98 Å, against 3.20 in the perfect film"}, "from_the_chosen_site_Å": 2.3, "film's_change": {"furthest_move": "O by 1.53 Å", "move_over_0.5_Å": "5 O, 3 Zn and 1 Sn", "bonds_broken": "2 Sn–O and 4 Zn–O", "bonds_made": "5 Zn–O"}, "atoms_within_3.5_Å_xyz": "H 0.00 0.00 0.00; O 0.17 0.73 -0.65; O -0.21 -1.11 1.43; O 0.34 -1.77 -1.55; Zn -0.89 -2.23 0.03; O -2.26 -0.99 -0.57; Sn 1.80 1.83 0.26; O 2.67 -0.12 0.26; Sn -2.42 1.07 -0.64; Sn 1.68 -0.89 1.96; O 1.25 1.17 2.14; Sn 0.27 -0.13 -2.74; O -2.68 1.11 1.40; Sn 2.45 -1.81 -1.07; O -1.60 0.74 -2.74; O 0.65 3.29 -0.58", "H's_wavenumbers_cm⁻¹": [3224, 1148, 877], "trapped_electrons'_Kohn–Sham_level_eV": {"r²SCAN": -0.85, "HSE06": -1.59, "DD-PBE0": -2.41, "HISS": -2.25, "HSE06, relaxed": -1.64}, "formation_energy_eV": {"r²SCAN": 0.53, "HSE06": 0.44, "DD-PBE0": 0.09, "HISS": 0.27, "HSE06, relaxed": 0.38}, "of_which_the_images'_correction_in_r²SCAN_eV": 0.06, "relaxed_at_+1,_in_r²SCAN_at_the_lower_cutoff": {"over_the_form_given_at_+1_eV": 0.49, "film's_furthest_atom_from_its_first_place_Å": 0.87}}], "level_(+1/−1)_from_the_conduction_edge_eV": {"r²SCAN": 0.7, "HSE06": 0.53, "DD-PBE0": 0.17, "HISS": 0.25, "HSE06, relaxed": 0.48}, "that_level_with_each_form_at_−1_eV": {"searched as H⁻ on metal": {"r²SCAN": 1.03, "HSE06": 0.82, "DD-PBE0": 0.43, "HISS": 0.39, "HSE06, relaxed": 0.76}, "searched as a hydroxyl beside two trapped electrons": {"r²SCAN": 0.7, "HSE06": 0.53, "DD-PBE0": 0.17, "HISS": 0.25, "HSE06, relaxed": 0.48}}, "that_level_with_the_lower_forms_one_hop_away_eV": {"r²SCAN": 0.74, "HSE06": 0.59, "DD-PBE0": 0.22, "HISS": 0.29, "HSE06, relaxed": 0.53}, "stable_charge_at_the_conduction_edge,_before_any_hop": {"r²SCAN": "+1", "HSE06": "+1", "DD-PBE0": "+1", "HISS": "+1", "HSE06, relaxed": "+1"}, "those_methods_agree_on_it": true, "notes": ["At charge 0, in relaxed HSE06, the electrons lie in the conduction band, so there is no value.", "At charge 0, the program warns of gap_may_close in relaxed HSE06.", "At charge 0, relaxing in HSE06 led to another structure, with a move of 2.1 Å, so that has no value."], "note_on_the_runs": "A run of rough relaxations has up to four, with the time of all and the steps of the longest.", "run_times": ["rough r²SCAN relaxations of a search, in our DFT code, 71 runs (154 to 155 atoms): 56 to 2,605 s each on 4 vCPUs (AMD EPYC, Intel Xeon).", "relaxations with a learned potential, and not DFT, 2 runs (155 atoms): 6 s each on one shared H100.", "r²SCAN relaxation and single point, in our DFT code, 8 runs (154 to 155 atoms): 129 to 537 s each on 8 vCPUs (AMD EPYC, Intel Xeon).", "single points in HSE06, DD-PBE0, HISS, with the search for lower states, in our DFT code, 5 runs (154 to 155 atoms): 38 to 73 s each on one H100.", "HSE06 relaxation and single point, in our DFT code, 5 runs (154 to 155 atoms): 20 to 67 s each on one H100.", "r²SCAN force constants by finite differences, in our DFT code, 3 runs (155 atoms): 296 to 482 s each on 8 vCPUs (AMD EPYC, Intel Xeon).", "the molecule H₂ in each method, in our DFT code (2 atoms): 237 s on 8 vCPUs (Intel Xeon).", "single points in r²SCAN, HSE06, DD-PBE0, HISS, with the search for lower states, in our DFT code (154 atoms): 2,787 s on 32 vCPUs (AMD EPYC).", "single points in HSE06, with the search for lower states, in our DFT code (154 atoms): 1,422 s on 32 vCPUs (AMD EPYC)."]}